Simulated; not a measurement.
{"what": "Decomposition of cyclo[CH(CH3)CH2CH2CH2CH2] in the gas", "formula": "C6H12", "about": "The first step by which one uncharged molecule falls into two, in the gas, which competes with atomic layer deposition. Routes of several steps, chains of radicals, reactions between molecules and those on surfaces weren't searched, and any of them can be far faster. The molecule is a precursor, a co-reactant or a possible by-product of a cycle that deposits a conductor, and may never have been made. Formulas show which atoms are joined, and no multiple bonds.", "method": {"program": "The DFT code, in Gaussian basis sets, with all electrons and scalar relativity (X2C), but for the values that are marked as in plane waves.", "search": "The learned potential OrbMol-v2 searched each species' shapes, conformers and spins. It also ranked the breaking of every bond outside a ring, and the usual eliminations, in which an atom or group moves through a ring of up to six to another that then leaves. It sought the saddles of up to six with low products. DFT followed the loss of each ligand from a metal, and what the potential found likeliest of the rest. Retro-ene steps, those that break two bonds of a ring, and most within one alkyl group weren't searched.", "structures": "The lowest few forms of each low spin, and the saddles, were relaxed in PBE0-D3(BJ), which also gave the harmonic vibrations. That used x2c-TZVPPall on C and H, and the energies' basis on other atoms.", "energies": "Single points on those structures, each with a search for lower electronic states, in x2c-TZVPPall (quadruple zeta from K on) with added diffuse functions, and with no counterpoise correction. Open shells are unrestricted, and so is a singlet where that lowers it. Each species has the spin that is lowest in ωB97M-V, which is the main method, and a saddle has the molecule's. ωB97M(2) is a double hybrid, which can fail badly for a partly filled d shell.", "CCSD(T)": "On restricted Hartree–Fock orbitals, in x2c-TZVPPall, plus MP2's change on going to x2c-QZVPPall with added diffuse functions. Hf to Hg instead have cc-pwCVTZ-PP and cc-pwCVQZ-PP, with core potentials. The valence is correlated, with any shells just under it. It isn't extrapolated to a complete basis.", "plane_waves": "Four functionals that are used on metals' surfaces are shown for comparison, and enter no rate. They are PAW single points on the same structures and spins, with 10 Å or more between periodic images, and cutoffs centred on 510 or 570 eV. RPBE has no dispersion, and optB88-vdW is close kin to rev-vdW-DF2, so their agreement shows little.", "thermal_terms": "An ideal gas of rigid rotors with unscaled harmonic vibrations, in one conformer. The entropy of modes under about 100 cm⁻¹ is damped by Grimme's formula. All the methods share these terms, and the spin–orbit shift.", "charges_and_bond_orders": "Intrinsic charges come from the DFT code's own form of intrinsic atomic orbitals, and bond orders are Wiberg–Mayer indices in similar orbitals.", "rates": "A channel with a saddle has transition-state theory's rate, with no tunnelling. One without is a rough ceiling, as no path was calculated: the equilibrium constant, times the rate at which its products would rejoin at every collision of hard spheres 5 Å across. That ceiling and kT/h cap every channel. A barrier to rejoining, a change of spin or the need to line up can make the real rate lower by powers of ten. Each is then slowed to 100 Pa of N2 by Lindemann and Hinshelwood's formula, with strong collisions and harmonic states. They're forward rates alone, and an error of 10 kJ/mol changes one 8-fold at 300 °C. The shared entropies' error can be tenfold too, and isn't in the spread."}, "check_against_measurements": "On 36 measured main-group bond enthalpies (nearly all to H, halogens or alkyls, and none of them to Ga or In), ωB97M-V is off by a mean of 10 kJ/mol (3.1%), and passes the marks that were set beforehand. Against 5 measured rates of silanes' and aluminium alkyls' eliminations at high pressure, the rates were off by a mean factor of 18.1 in ωB97M-V, 19.8 in PBE0-D3(BJ) and 86.0 in r²SCAN-D4. As free-energy barriers, in ωB97M-V, 8 differences between them of over 0.2 eV (0.68 on average) were 29% off, and 100% had the right sign. So ωB97M-V missed our pass mark (tenfold, with differences under 50% off and 85% right in sign). No transition metal's rate was checked, nor the slowing at low pressure.", "searched": {"starts_of_the_molecule": 16, "channels_ranked_by_the_learned_potential": 9, "saddles_sought": 4, "saddles_that_it_found": 3}, "doubts": ["A molecule with a ring or a multiple bond often falls apart fastest by a shift of hydrogen, a retro-ene step or its ring's opening, which the total lacks.", "Some of these results are doubtful; see the notes after them."], "channels": [{"reaction": "cyclo[CH(CH3)CH2CH2CH2CH2] → cyclo[CH2CH2CH2CH2CH] + CH3", "how": "a covalent bond breaks", "products_less_the_molecule": {"enthalpy_at_298_K_kJ_per_mol": {"ωB97M-V": 360.3, "PBE0-D3(BJ)": 346.5, "r²SCAN-D4": 319.3, "ωB97M(2)": 366.3, "CCSD(T)": 358.2}, "agreement": "They agree on its sign, and span 47 kJ/mol, or 13% of ωB97M-V's.", "the_same_in_plane_waves": {"rev-vdW-DF2": 349.5, "r²SCAN+rVV10": 321.2, "optB88-vdW": 341.9, "RPBE": 311.6}, "PBE0-D3(BJ)_entropy_at_298_K_and_1_bar_J_per_mol_K": 168}, "ceiling_on_the_forward_rate_at_300_°C": {"log10_per_s_in_100_Pa_of_N2": {"ωB97M-V": -13.8, "PBE0-D3(BJ)": -12.5, "r²SCAN-D4": -10.0, "ωB97M(2)": -14.3, "CCSD(T)": -13.6}, "in_ωB97M-V": {"at_high_pressure": {"log10_per_s": -13.8, "Arrhenius_energy_kJ_per_mol": 363, "log10_of_the_prefactor_per_s": 19.3}, "log10_of_the_share_of_10_Pa_of_this_reactant_that_this_step_alone_would_split_at_equilibrium": -9.9}}}, {"reaction": "cyclo[CH(CH3)CH2CH2CH2CH2] → cyclo[C(CH3)CH2CH2CH2CH2] + H", "how": "a covalent bond breaks", "products_less_the_molecule": {"enthalpy_at_298_K_kJ_per_mol": {"ωB97M-V": 392.2, "PBE0-D3(BJ)": 372.6, "r²SCAN-D4": 365.4, "ωB97M(2)": 397.6, "CCSD(T)": 396.7}, "agreement": "They agree on its sign, and span 32 kJ/mol, or 8% of ωB97M-V's.", "the_same_in_plane_waves": {"rev-vdW-DF2": 383.3, "r²SCAN+rVV10": 365.9, "optB88-vdW": 380.4, "RPBE": 356.6}, "PBE0-D3(BJ)_entropy_at_298_K_and_1_bar_J_per_mol_K": 131}, "ceiling_on_the_forward_rate_at_300_°C": {"log10_per_s_in_100_Pa_of_N2": {"ωB97M-V": -18.2, "PBE0-D3(BJ)": -16.4, "r²SCAN-D4": -15.7, "ωB97M(2)": -18.7, "CCSD(T)": -18.6}, "in_ωB97M-V": {"at_high_pressure": {"log10_per_s": -18.2, "Arrhenius_energy_kJ_per_mol": 395, "log10_of_the_prefactor_per_s": 17.8}, "log10_of_the_share_of_10_Pa_of_this_reactant_that_this_step_alone_would_split_at_equilibrium": -12.4}}}, {"reaction": "cyclo[CH(CH3)CH2CH2CH2CH2] → cyclo[C(CH3)CH2CH2CH2CH] + H2", "how": "an elimination", "products_less_the_molecule": {"enthalpy_at_298_K_kJ_per_mol": {"ωB97M-V": 107.6, "PBE0-D3(BJ)": 114.3, "r²SCAN-D4": 103.6, "ωB97M(2)": 108.5, "CCSD(T)": 104.3}, "agreement": "They agree on its sign, and span 11 kJ/mol, or 10% of ωB97M-V's.", "the_same_in_plane_waves": {"rev-vdW-DF2": 91.0, "r²SCAN+rVV10": 105.0, "optB88-vdW": 88.5, "RPBE": 79.3}, "PBE0-D3(BJ)_entropy_at_298_K_and_1_bar_J_per_mol_K": 127}, "saddle": "The learned potential found a saddle, but neither PBE0-D3(BJ) nor ωB97M-V gave one from it that joins these. It has no rate."}, {"reaction": "cyclo[CH(CH3)CH2CH2CH2CH2] → cyclo[CH(CH3)CH2CH2CHCH] + H2", "how": "an elimination", "products_less_the_molecule": {"enthalpy_at_298_K_kJ_per_mol": {"ωB97M-V": 118.0, "PBE0-D3(BJ)": 127.5, "r²SCAN-D4": 116.5, "ωB97M(2)": 118.3, "CCSD(T)": 113.2}, "agreement": "They agree on its sign, and span 14 kJ/mol, or 12% of ωB97M-V's.", "the_same_in_plane_waves": {"rev-vdW-DF2": 102.7, "r²SCAN+rVV10": 117.6, "optB88-vdW": 100.0, "RPBE": 93.7}, "PBE0-D3(BJ)_entropy_at_298_K_and_1_bar_J_per_mol_K": 123}, "saddle": "In 48 tries the learned potential found no saddle that joins these, which doesn't show that there is none. It has no rate."}], "these_channels_together": {"conditions": "10 Pa of the vapour in 100 Pa of N2. In ωB97M-V at 300 °C the fastest is cyclo[CH(CH3)CH2CH2CH2CH2] → cyclo[CH2CH2CH2CH2CH] + CH3, which has only a ceiling. It's for single molecules, with no oligomer counted.", "fastest_of_them_at_300_°C": "the same in every method", "log10_of_the_ceiling_on_the_forward_rate_per_s": {"100 °C": {"ωB97M-V": -31.5, "PBE0-D3(BJ)": -29.6, "r²SCAN-D4": -25.8, "ωB97M(2)": -32.3, "CCSD(T)": -31.2}, "200 °C": {"ωB97M-V": -20.8, "PBE0-D3(BJ)": -19.3, "r²SCAN-D4": -16.3, "ωB97M(2)": -21.4, "CCSD(T)": -20.5}, "300 °C": {"ωB97M-V": -13.8, "PBE0-D3(BJ)": -12.5, "r²SCAN-D4": -10.0, "ωB97M(2)": -14.3, "CCSD(T)": -13.6}, "400 °C": {"ωB97M-V": -8.9, "PBE0-D3(BJ)": -7.8, "r²SCAN-D4": -5.7, "ωB97M(2)": -9.3, "CCSD(T)": -8.7}}, "spread_across_methods_in_powers_of_ten": {"100 °C": 6.6, "200 °C": 5.2, "300 °C": 4.3, "400 °C": 3.6}, "°C_at_which_the_ceiling_on_the_forward_rate_reaches_0.01_per_s": {"ωB97M-V": 615, "PBE0-D3(BJ)": 585, "r²SCAN-D4": 515, "ωB97M(2)": 630, "CCSD(T)": 610}, "°C_at_which_cyclo[CH(CH3)CH2CH2CH2CH2] → cyclo[CH2CH2CH2CH2CH] + CH3_alone_would_split_1%_of_10_Pa_of_its_reactant_at_equilibrium": {"ωB97M-V": "over 800", "PBE0-D3(BJ)": 775, "r²SCAN-D4": 695, "ωB97M(2)": "over 800", "CCSD(T)": "over 800"}}, "species": [{"species": "cyclo[CH(CH3)CH2CH2CH2CH2]", "spin_in_ωB97M-V": "singlet", "in_PBE0-D3(BJ)": {"bond_lengths_Å": {"C–H": [1.09, 1.1], "C–C": [1.51, 1.53, 1.55]}, "dipole_moment_D": 0.1, "highest_filled_level_eV": -8.66, "orbital_gap_eV": 8.52, "zero_point_energy_kJ_per_mol": 443.2, "entropy_at_298_K_J_per_mol_K": 331, "atoms_Å": "C 0.000 0.000 0.000; H 0.123 -0.863 -0.661; H -0.287 0.853 -0.618; H 0.974 0.222 0.441; C -1.038 -0.291 1.063; H -1.141 0.589 1.713; C -2.420 -0.646 0.522; H -2.948 0.212 0.100; H -2.299 -1.377 -0.286; C -3.156 -1.281 1.708; H -3.836 -2.071 1.386; H -3.768 -0.535 2.220; C -2.049 -1.809 2.651; H -2.095 -1.293 3.612; H -2.159 -2.873 2.864; C -0.727 -1.496 1.946; H -0.431 -2.332 1.302; H 0.097 -1.318 2.640"}}, {"species": "CH3", "spin_in_ωB97M-V": "doublet", "in_PBE0-D3(BJ)": {"bond_lengths_Å": {"C–H": [1.08]}, "atoms_Å": "C 0.000 0.000 0.000; H 0.208 0.568 0.894; H -0.318 -1.029 0.076; H 0.110 0.460 -0.970"}}, {"species": "cyclo[CH2CH2CH2CH2CH]", "spin_in_ωB97M-V": "doublet", "in_PBE0-D3(BJ)": {"bond_lengths_Å": {"C–H": [1.08, 1.09, 1.1], "C–C": [1.49, 1.53]}, "atoms_Å": "C 0.000 0.000 0.000; H -0.799 -0.490 -0.540; C -0.006 0.241 1.469; H 0.162 -0.694 2.025; H -0.955 0.641 1.839; C 1.170 1.203 1.678; H 1.609 1.136 2.675; H 0.828 2.232 1.537; C 2.150 0.832 0.566; H 2.880 1.615 0.359; H 2.703 -0.068 0.849; C 1.245 0.518 -0.632; H 1.045 1.433 -1.210; H 1.698 -0.187 -1.337"}}, {"species": "cyclo[C(CH3)CH2CH2CH2CH2]", "spin_in_ωB97M-V": "doublet", "in_PBE0-D3(BJ)": {"bond_lengths_Å": {"C–H": [1.09, 1.1], "C–C": [1.48, 1.49, 1.53]}, "atoms_Å": "C 0.000 0.000 0.000; H 1.062 -0.151 -0.213; H -0.550 -0.860 -0.393; H -0.318 0.871 -0.595; C -0.248 0.194 1.444; C 0.686 0.891 2.373; H 0.755 1.966 2.135; H 1.710 0.507 2.315; C 0.043 0.694 3.747; H 0.327 1.457 4.473; H 0.345 -0.276 4.154; C -1.455 0.682 3.445; H -2.050 0.229 4.240; H -1.808 1.710 3.319; C -1.560 -0.061 2.109; H -1.719 -1.138 2.270; H -2.413 0.275 1.506"}}, {"species": "H", "spin_in_ωB97M-V": "doublet"}, {"species": "cyclo[C(CH3)CH2CH2CH2CH]", "spin_in_ωB97M-V": "singlet", "in_PBE0-D3(BJ)": {"bond_lengths_Å": {"C–H": [1.08, 1.09, 1.1], "C–C": [1.33, 1.49, 1.5, 1.53, 1.54]}, "atoms_Å": "C 0.000 0.000 0.000; H 1.094 -0.002 0.021; H -0.322 0.248 -1.012; H -0.322 0.805 0.669; C -0.544 -1.309 0.446; C -1.350 -2.123 -0.230; H -1.725 -1.922 -1.228; C -1.746 -3.332 0.564; H -1.687 -4.261 -0.007; H -2.786 -3.245 0.904; C -0.758 -3.304 1.742; H 0.087 -3.957 1.514; H -1.197 -3.658 2.675; C -0.265 -1.853 1.821; H -0.816 -1.270 2.570; H 0.792 -1.780 2.095"}}, {"species": "H2", "spin_in_ωB97M-V": "singlet", "in_PBE0-D3(BJ)": {"bond_lengths_Å": {"H–H": [0.74]}, "atoms_Å": "H 0.000 0.000 0.000; H -0.017 0.678 -0.309"}}, {"species": "cyclo[CH(CH3)CH2CH2CHCH]", "spin_in_ωB97M-V": "singlet", "in_PBE0-D3(BJ)": {"bond_lengths_Å": {"C–H": [1.08, 1.09, 1.1], "C–C": [1.33, 1.5, 1.52, 1.53, 1.54]}, "atoms_Å": "C 0.000 0.000 0.000; H 1.054 0.135 0.254; H -0.418 -0.743 0.683; H -0.052 -0.411 -1.011; C -0.747 1.319 0.104; H -1.794 1.140 -0.180; C -0.201 2.417 -0.768; H 0.073 2.257 -1.805; C -0.145 3.583 -0.135; H 0.180 4.517 -0.577; C -0.653 3.475 1.274; H -1.651 3.924 1.353; H -0.023 3.997 1.998; C -0.689 1.957 1.503; H -1.510 1.639 2.147; H 0.243 1.646 1.985"}}], "relaxed_again_in_plane_waves": {"method": "From the same search, relaxed in rev-vdW-DF2 with the spin held, and with vibrations by finite differences. Its entropy is harmonic, at 1 bar, with softer modes raised to 50 cm⁻¹.", "species": [{"species": "cyclo[CH(CH3)CH2CH2CH2CH2]", "in_rev-vdW-DF2": {"spin": "singlet", "entropy_at_298_K_J_per_mol_K": 336, "wavenumbers_cm⁻¹_(imaginary_as_negative)": "20 178 231 296 419 519 612 737 795 836 871 894 905 949 971 991 1022 1078 1123 1163 1172 1206 1223 1258 1277 1281 1288 1300 1338 1362 1432 1442 1443 1445 1451 1466 2885 2916 2924 2932 2948 2960 2976 2983 2987 2994 3000 3006"}}]}, "notes_on_the_results": {"doubts": ["The total lacks cyclo[CH(CH3)CH2CH2CH2CH2] → cyclo[C(CH3)CH2CH2CH2CH] + H2, which has no rate but may be faster.", "The total lacks cyclo[CH(CH3)CH2CH2CH2CH2] → cyclo[CH(CH3)CH2CH2CHCH] + H2, which has no rate but may be faster."]}, "run_times": ["search over shapes, conformers and spins, with the learned potential OrbMol-v2, 7 runs (2 to 18 atoms): 13 to 35 s each on 4 vCPUs (AMD EPYC, Intel Xeon).", "rev-vdW-DF2 relaxations and vibrations in plane waves, in the DFT code (18 atoms): 851 s on 8 vCPUs (AMD EPYC).", "single points in four functionals in plane waves, in the DFT code, 9 runs (1 to 18 atoms): 44 to 204 s each on 8 vCPUs (AMD EPYC).", "PBE0-D3(BJ) relaxations and vibrations, in the DFT code, 2 runs (17 to 18 atoms): 47 to 65 s each on 8 vCPUs (AMD EPYC).", "single points in four functionals, with PBE0's charges and bond orders, in the DFT code, 2 runs (17 to 18 atoms): 41 to 47 s each on 8 vCPUs (AMD EPYC).", "survey of the ways to fall apart, with the learned potential OrbMol-v2 (18 atoms): 57 s on 4 vCPUs (AMD EPYC).", "CCSD(T) in a triple-zeta basis, and MP2 in a quadruple-zeta one, in the DFT code, 5 runs (14 to 18 atoms): 58 to 346 s each on 16 vCPUs (AMD EPYC).", "PBE0-D3(BJ) relaxations and vibrations, in the DFT code, 6 runs (1 to 16 atoms): 3 to 118 s each on 4 vCPUs (AMD EPYC).", "single points in four functionals, with PBE0's charges and bond orders, in the DFT code, 6 runs (1 to 16 atoms): 4 to 74 s each on 4 vCPUs (AMD EPYC).", "CCSD(T) in a triple-zeta basis, and MP2 in a quadruple-zeta one, in the DFT code, 3 runs (1 to 4 atoms): 2 to 4 s each on 4 vCPUs (AMD EPYC).", "search for a saddle point, with the learned potential OrbMol-v2, 4 runs (18 atoms): 172 to 348 s each on 4 vCPUs (AMD EPYC).", "PBE0-D3(BJ) saddle search and vibrations, in the DFT code (18 atoms): 38 s on 8 vCPUs (AMD EPYC).", "ωB97M-V saddle search, relaxations and vibrations, in the DFT code (18 atoms): 382 s on 8 vCPUs (AMD EPYC)."]}